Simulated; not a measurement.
{"formula": "BiB2O4F", "space_group": "P3_2", "property": "point defect", "of": {"defect": "Be on B's site", "site": ["B", "3a", 0.017, 0.3965, 0.4506]}, "method": {"name": "r²SCAN supercell at one k-point, searched from several starting structures in PBEsol, corrected for its size, and set against HSE06's band edges", "program": "VASP 6.6.1, with our DFT code for the band edges and the permittivity, and pydefect 0.10.1 for the correction", "known_error": "Twenty-four acceptors' levels were 0.26 eV from measured ones on average, and mostly too deep, and localised holes were up to 0.8 eV too deep; formation energies were 0.5 eV off for Schottky and Frenkel pairs, nearly all in halides, and a like calculation of neutral oxygen vacancies was 0.8 eV off."}, "notes": ["Charges from +1 to −1 were calculated, in a supercell of 72 atoms whose images lie 9.3 Å apart. There, at one mean-value k-point, away from Γ, VASP relaxed nine defect structures with PBEsol, and then, with r²SCAN, the best at each charge that the defect held. A relaxation stops, often at its first step in the second functional, once it is predicted to gain under 4 meV more in the first or 8 meV in the second, and that gain is counted. One that runs out of steps may have up to 50 meV left. The size correction (after Kumagai and Oba) uses a static permittivity of 12.3 to 14.9 by axis. Of two sites it is on the one that is lowest at a charge of −1, by 0.40 eV in PBEsol. Its other charges were started only there, and on another site its levels may differ.", "Only the nearest neighbours are listed, so longer bonds may be left out. In such a compound of Bi, HSE06's gap may be too wide as well as too narrow, and the levels' depths err with it. The edges' error also passes into the formation energies of charged states, and of those with a shallow or localised carrier.", "The remaining notes are on the crystal's structure and ground state.", "With spin–orbit coupling a gap in r²SCAN is usually too narrow, so it needn't be nearer the real one than the gap without."], "caution": "Some of these results are doubtful; see the notes after them.", "values": {"host_band_gap_eV": 5.95, "stable_charges": [0, -1], "further_charges_may_be_stable": true, "transition_levels": [{"charges": "0/-1", "above_valence_band_eV": 1.25, "below_conduction_band_eV": 4.7, "kind": "hole localised at the defect"}], "formation_energy_with_fermi_level_at_valence_band_top_eV": {"0": 1.52, "-1": 2.77}, "formation_energy_with_fermi_level_in_mid_gap_eV": -0.2, "growth_for_these_energies": {"favours_the_defect": "most", "chemical_potentials_from_elements_at_0_K_eV": {"Be": -4.93, "B": -4.92}, "in_equilibrium_with": ["O₂ gas at 1000 K and 1 bar", "solid Bi₃B₅O₁₂ from the Materials Project", "solid BiOF from the Materials Project", "solid Be₂(BO₃)F from the Materials Project"]}, "unpaired_electrons": {"0": 1, "-1": 0}, "capture_of_a_carrier": {"charge_before": 0, "captures": "electron", "zero_phonon_line_eV": 4.7, "relaxation_energy_eV": 1.37, "mean_phonon_energy_meV": 63, "huang_rhys_factor": 21.7, "classical_barrier_to_nonradiative_capture_eV": 2.02, "emission_peak_if_radiative_eV": 3.33, "emission_width_at_300_K_eV": 0.76}}, "structure": {"cell": {"a": 6.722, "c": 6.47}, "sites": [["Bi", "3a", 0.0393, 0.4331, 0], ["B", "3a", 0.017, 0.3965, 0.4506], ["B", "3a", 0.0237, 0.9035, 0.0018], ["O", "3a", 0.0375, 0.0946, 0.886], ["O", "3a", 0.149, 0.5914, 0.3149], ["O", "3a", 0.1529, 0.3528, 0.6007], ["O", "3a", 0.3108, 0.1089, 0.6404], ["F", "3a", 0.5763, 0.1445, 0.9025]], "relaxed_in": "r²SCAN", "starting_structure": "a measured one from the Crystallography Open Database"}, "ground_state": {"method": "r²SCAN", "program": "our DFT code", "energy_above_hull_meV_per_atom": 0, "magnetic_order": "none"}, "notes_on_the_results": {"notes": ["Aligned by the mean electrostatic potential, HSE06's valence-band top lies 0.77 eV below r²SCAN's, and its conduction-band bottom 0.26 eV above r²SCAN's, whose gap is 4.92 eV with the supercell's settings. These values leave out spin–orbit coupling, which narrows the ground state's gap by 0.91 eV. Unless it is said below, a deep level stays put while those edges move, so its depth changes by that edge's shift.", "At the level (0/−1) the hole is localised on a single O (one with 1 Be and 2 Bi neighbours). Its energy is taken from the orbital that it empties, in the distorted cell with that orbital filled, since r²SCAN would spread it out, and moves with the valence-band top from r²SCAN to HSE06. It isn't known whether the defect can turn positive, since no starting structure put a second hole into the first one's distortion.", "At a charge of −1, it has 1 F at 1.56 Å and 3 O at 1.58 to 1.65 Å, where B had 1 F at 1.44 Å and 3 O at 1.46 Å. At a charge of 0 the defect has the localised hole. 72% of its orbital is on one O, with 14% on another O nearby. The first O's bond to Be, of 1.58 Å, lengthens by 0.09 Å, and its 2 bonds to Bi, of 2.12 to 2.18 Å, lengthen by between 0.11 and 0.22 Å.", "At a charge of 0 the defect can capture an electron from the conduction-band bottom, which frees 4.70 eV. The atoms then move, by 4.4 amu^½ Å in mass-weighted distance, and give 1.37 eV to phonons, so the emission peaks at 3.33 eV. Of that relaxation, 0.44 eV is the correction for the cell's size, mostly for the ions' polarisation beyond it. The motion and its forces are only those within the cell. By the forces that set off that motion, the phonons' mean energy is 63 meV, and so the Huang–Rhys factor is 22. That makes the band 0.69 eV wide at half its height in the cold, and 0.76 eV at 300 K. The two states' parabolas cross 2.0 eV up, which is the classical barrier to capture without light. Any error in HSE06's gap passes into these energies. Stiff modes rule the phonons' mean energy, so the Huang–Rhys factor is a lower bound. The electron is taken from its band's edge, though by this method it first traps itself in this crystal, by 1.07 eV, which would lower the zero-phonon line by as much. In our tests in GaN, this method's emission peaks were 0.15 to 0.9 eV too low.", "By this method a hole also traps itself in the perfect crystal, by 0.90 eV, so no more than the rest of its depth binds it to the defect.", "F₂ and O₂ are taken as no richer than at 1000 K and 1 bar, and all else is at 0 K. With the Fermi level less than 3.18 eV below the conduction-band bottom its energy is below zero, so it would form until it had pushed the Fermi level back.", "The remaining notes are on the crystal's structure and ground state.", "Without spin–orbit coupling, a wide gap in r²SCAN of an oxide of Bi is typically within about 10% of the measured edge of absorption."]}, "run_times": {"this_property": ["Our DFT code, r²SCAN single point (24 atoms, 4×4×4 k-mesh): 18 s on 4 vCPUs (AMD EPYC).", "Our DFT code, HSE06 single point with band energies (24 atoms, 3×3×3 k-mesh, bands at 4 k-points): 93 s on 16 vCPUs (AMD EPYC).", "Our DFT code, r²SCAN single point with band energies (24 atoms, 96 k-points, bands at 4 k-points): 23 s on 4 vCPUs (AMD EPYC).", "Our DFT code, r²SCAN DFPT Γ-point phonons, permittivity and Born charges with their ground state (24 atoms, 4×4×4 k-mesh, further k-points of its own for the field's response): 48 s on 16 vCPUs (AMD EPYC).", "pydefect, finite-size charge corrections, 15 runs: 2 to 5 s each on 4 vCPUs (AMD EPYC), summing to 42 s.", "Its runs, timed or not, include those on the perfect crystal, and any on an element, but not those behind its hull of competing phases."]}}